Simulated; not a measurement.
{"material": "amorphous SiO₂/largely crystalline HfO₂ with an oxide layer of Y, at 3.6×10¹⁴ cations/cm²", "family": "thinner and thicker dipole layers between amorphous silica and largely crystalline hafnia", "design": {"dopant": "Y", "codopant": null, "share": 50, "cations": 4}, "added_cations_1e14_per_cm2": {"Y": 3.63}, "method": "Learned potentials made this structure. NEP89 quenched the two films, and PET-MAD relaxed them, and then, with every mass set to 25 u, melted the middle of the stack at 5000 K, held it at 3200 K for 4.5 ps, cooled it to 1400 K in 9 ps and then to 100 K, and relaxed it. r²SCAN at 500 eV (PAW, Γ point, dipole correction) then relaxed it for up to 12 steps, towards 0.12 eV/Å. Atoms tagged 0 stayed where the potentials put them, and those tagged 2 moved as one body. The undoped stacks' and crystalline oxides' values were calculated beforehand in the DFT code, with the same PAW files. A threshold shift is the vacuum step of a blank, which is the same stack with a layer of HfO₂, less this stack's. The blank's layer has as many cations as this one. What HSE06 adds to the blank is taken from a blank with eight. No cell was tested for whether bonds still join the silica to the hafnia.", "check_against_measurements": "At this dose the method failed its check. With La, Al and Y, mean shifts from the blank were 0.165 V off, where predicting no shift gives 0.166, though the three came out in the measured order. From the stack with no layer, which wasn't the check's zero, they were 0.05 V off. The measured values were interpolated or scaled from other doses, and the other elements and quantities are unchecked at this one. Measured with Y alone, in other stacks: −0.14 V for 0.1 nm of its oxide, and −0.22 V for 0.7 nm (Zheng et al., IEEE Transactions on Electron Devices, 2022).", "limits": "There is no silicon channel, gate metal or fixed charge, and the layer was put at the interface by hand. The potentials have no explicit long-range electrostatics. PET-MAD's energies favour large dipoles more than r²SCAN's do, so it probably exaggerates differences between layers. The slab's free faces can set its gap. The melt's height is fixed by an assumed volume for each oxide, which the added thickness mostly repeats.", "note": "This is one small glass. Its step scatters from glass to glass by 0.6 to 1.2 V, depending on the layer, so only the mean of many is a prediction. A state's shares are as the DFT code divides it among the atoms, and another division would give other shares.", "zero_of_the_shifts": "The blank only adds HfO₂ to HfO₂, which should shift nothing, yet its vacuum step lies 0.21 ± 0.05 V from that of the stack with no layer, for an unknown cause. So the zero of these shifts is unsure by about that much, and those from the blank were mostly more negative than the measured ones. This layer's mean shift is negative from the blank and positive from the stack with no layer, so the calculation doesn't show which way it moves a threshold.", "threshold_shift_of_all_cells_V": {"mean": -0.165, "standard_error": 0.071, "cells": 128, "mean_from_the_stack_with_no_layer": 0.048}, "r2SCAN": {"vacuum_step_hafnia_less_silica_eV": -1.037, "slab_gap_eV": 4.396, "highest_filled_state_shares": {"O": 0.95, "Si": 0.0, "Hf": 0.03, "Y": 0.02}, "lowest_empty_state_shares": {"O": 0.4, "Si": 0.0, "Hf": 0.6, "Y": 0.0}, "threshold_shift_V": -0.831, "largest_force_left_eV_per_angstrom": 0.113, "dopants": {"Y": {"effective_coordination_number": 5.3, "oxygen_bond_angstrom": 2.27, "share_of_its_oxygens_on_Si": 0.28, "share_of_its_oxygens_on_Hf": 0.78}}, "Si_O_Si_bridges": 43, "oxygens_on_one_Si": 10, "O_O_bonds": 0}, "structure_from_the_learned_potentials": {"cell_angstrom": [10.5, 10.5, 28.0], "elements": "O O O O Si O O Si Si Si O O Si O O O O Si Si O O O O O Si Si O Si O O O O O Si Si Si O Si Si Si Si O O O O O O Si O O O O O O O O O O Si Si Si O O Si O O Si O O O Si O O O Hf O O Hf O O O Hf O O Hf O Hf Hf O O O O Hf Hf Hf O O O Hf Hf O O O O O O O Hf Hf Hf Hf O O Hf Hf O O O O Hf O O Hf Hf O Hf O Hf O O O Hf O O O O O O Hf O O O O O O Y O O Y Y O Y O O", "tags": "0100101111100111011011101001101010000000011100100110101000010000011011102121121212222122211211122112222222111111122211111211211212121212222212111111111111", "positions_angstrom": [[6.782, 2.084, 7.499], [1.205, 5.542, 10.588], [2.41, 1.189, 8.297], [6.141, 0.869, 5.26], [1.744, 5.771, 12.105], [6.708, 7.78, 6.528], [5.845, 7.505, 11.903], [10.316, 2.005, 11.04], [10.389, 5.004, 9.811], [6.982, 8.66, 12.023], [1.694, 2.437, 14.684], [4.824, 8.987, 5.381], [7.979, 6.825, 6.946], [6.225, 10.474, 15.221], [4.327, 6.376, 9.733], [9.192, 5.982, 10.362], [10.348, 5.186, 8.181], [2.323, 0.497, 9.791], [8.233, 7.142, 9.8], [9.706, 1.882, 7.902], [1.293, 1.352, 10.701], [9.195, 4.798, 14.299], [6.736, 6.569, 9.687], [5.014, 4.557, 7.697], [5.15, 10.328, 10.561], [10.426, 5.354, 6.566], [1.465, 5.712, 6.114], [2.39, 3.751, 14.107], [2.032, 9.438, 9.393], [2.702, 5.34, 8.392], [10.179, 3.47, 10.312], [10.083, 3.88, 6.01], [9.822, 1.98, 12.563], [9.359, 0.531, 8.736], [7.016, 2.098, 5.887], [4.957, 0.007, 5.988], [5.346, 5.989, 5.438], [6.513, 0.741, 8.356], [1.21, 9.049, 8.02], [5.143, 7.518, 6.048], [9.977, 2.309, 6.356], [8.097, 8.408, 10.849], [1.127, 7.004, 12.89], [2.427, 4.931, 15.305], [9.336, 6.486, 6.071], [7.905, 10.429, 8.375], [3.666, 0.4, 10.72], [2.366, 6.455, 7.265], [0.948, 1.643, 6.021], [6.114, 10.109, 11.897], [5.973, 1.012, 9.831], [7.331, 5.355, 7.135], [5.193, 8.864, 9.853], [8.602, 1.874, 5.547], [4.194, 3.916, 10.334], [1.222, 7.476, 7.81], [6.362, 3.542, 5.486], [3.753, 7.246, 6.911], [2.174, 0.802, 6.701], [5.45, 7.307, 10.306], [5.979, 4.816, 6.416], [10.334, 9.829, 8.295], [5.356, 10.391, 7.585], [4.13, 4.898, 9.013], [1.809, 9.721, 6.672], [3.384, 5.72, 12.092], [4.353, 4.4, 11.962], [3.577, 0.885, 5.88], [9.312, 0.951, 10.281], [5.922, 4.586, 12.288], [9.405, 5.397, 18.118], [8.545, 7.534, 8.266], [7.652, 5.566, 20.914], [9.418, 9.401, 18.867], [2.4, 6.685, 21.21], [4.188, 6.772, 17.125], [0.523, 9.933, 17.02], [9.402, 1.433, 21.212], [2.403, 9.461, 18.761], [7.65, 8.092, 20.722], [7.466, 2.776, 14.228], [4.15, 4.101, 22.31], [4.142, 2.844, 20.727], [5.9, 8.057, 22.673], [2.4, 1.436, 21.212], [7.129, 7.632, 16.81], [5.902, 6.683, 21.205], [4.149, 9.35, 22.308], [2.403, 5.251, 22.74], [0.26, 2.118, 16.93], [4.174, 9.699, 16.956], [0.647, 8.091, 20.724], [8.016, 8.972, 15.425], [7.224, 4.624, 13.863], [4.143, 2.931, 18.636], [5.903, 5.249, 22.734], [0.648, 2.842, 20.729], [5.828, 9.546, 18.818], [5.798, 0.432, 17.148], [5.901, 1.434, 21.21], [9.401, 2.806, 22.682], [2.398, 8.058, 22.68], [5.9, 10.498, 22.737], [2.401, 10.5, 22.738], [4.15, 0.319, 20.918], [7.65, 2.841, 20.726], [7.981, 5.018, 17.437], [7.542, 8.475, 18.675], [7.509, 3.175, 18.623], [0.66, 3.118, 18.607], [4.114, 8.361, 18.552], [6.118, 5.337, 15.259], [7.688, 1.976, 17.137], [0.65, 9.347, 22.309], [7.651, 9.346, 22.307], [9.401, 10.496, 22.738], [5.678, 4.226, 18.258], [2.368, 6.906, 19.045], [5.996, 6.962, 19.07], [9.401, 0.565, 17.446], [8.985, 0.388, 15.134], [7.651, 0.317, 20.92], [2.389, 5.839, 17.196], [6.075, 5.941, 17.126], [9.4, 8.055, 22.676], [0.713, 8.426, 18.448], [2.521, 4.159, 18.343], [7.652, 4.1, 22.307], [5.905, 1.768, 19.084], [9.399, 5.249, 22.736], [4.274, 1.852, 16.99], [0.651, 4.098, 22.313], [2.314, 1.744, 18.996], [5.899, 2.809, 22.678], [7.704, 9.956, 17.241], [0.651, 0.315, 20.919], [0.652, 5.564, 20.92], [2.399, 2.808, 22.684], [9.402, 6.683, 21.207], [4.142, 8.094, 20.724], [9.468, 1.698, 19.123], [4.15, 5.568, 20.919], [7.674, 8.907, 13.418], [1.308, 4.444, 13.042], [3.734, 3.447, 13.177], [2.393, 0.511, 17.067], [1.198, 7.328, 16.74], [9.422, 6.843, 18.862], [7.296, 0.814, 13.628], [0.289, 6.312, 14.734], [9.403, 4.174, 19.199], [9.963, 2.582, 14.638], [0.255, 4.965, 17.309], [9.427, 7.756, 15.327]]}, "structure_after_r2SCAN": {"cell_angstrom": [10.5, 10.5, 28.0], "elements": "O O O O Si O O Si Si Si O O Si O O O O Si Si O O O O O Si Si O Si O O O O O Si Si Si O Si Si Si Si O O O O O O Si O O O O O O O O O O Si Si Si O O Si O O Si O O O Si O O O Hf O O Hf O O O Hf O O Hf O Hf Hf O O O O Hf Hf Hf O O O Hf Hf O O O O O O O Hf Hf Hf Hf O O Hf Hf O O O O Hf O O Hf Hf O Hf O Hf O O O Hf O O O O O O Hf O O O O O O Y O O Y Y O Y O O", "tags": "0100101111100111011011101001101010000000011100100110101000010000011011102121121212222122211211122112222222111111122211111211211212121212222212111111111111", "positions_angstrom": [[6.782, 2.084, 7.499], [1.261, 5.577, 10.506], [2.41, 1.189, 8.297], [6.141, 0.869, 5.26], [1.894, 5.785, 11.99], [6.708, 7.78, 6.528], [5.871, 7.482, 11.883], [10.326, 2.013, 11.051], [10.419, 5.012, 9.809], [7.009, 8.63, 11.979], [1.755, 2.397, 14.441], [4.824, 8.987, 5.381], [7.979, 6.825, 6.946], [6.562, 10.457, 14.986], [4.345, 6.381, 9.695], [9.213, 5.978, 10.37], [10.348, 5.186, 8.181], [2.332, 0.495, 9.794], [8.243, 7.119, 9.784], [9.706, 1.882, 7.902], [1.296, 1.355, 10.696], [9.357, 4.716, 14.167], [6.75, 6.541, 9.671], [5.014, 4.557, 7.697], [5.168, 10.319, 10.574], [10.426, 5.354, 6.566], [1.465, 5.712, 6.114], [2.51, 3.677, 13.896], [2.032, 9.438, 9.391], [2.702, 5.34, 8.392], [10.2, 3.488, 10.345], [10.083, 3.88, 6.01], [9.781, 1.948, 12.563], [9.359, 0.531, 8.736], [7.016, 2.098, 5.887], [4.957, 0.007, 5.988], [5.346, 5.989, 5.438], [6.513, 0.741, 8.356], [1.21, 9.049, 8.02], [5.143, 7.518, 6.048], [9.977, 2.309, 6.356], [8.1, 8.41, 10.78], [1.324, 7.026, 12.786], [2.698, 4.83, 15.08], [9.336, 6.486, 6.071], [7.905, 10.429, 8.375], [3.678, 0.388, 10.72], [2.366, 6.455, 7.265], [0.948, 1.643, 6.021], [6.174, 10.088, 11.879], [5.978, 1.01, 9.833], [7.331, 5.355, 7.135], [5.199, 8.858, 9.854], [8.602, 1.874, 5.547], [4.227, 3.863, 10.258], [1.222, 7.476, 7.81], [6.362, 3.542, 5.486], [3.753, 7.246, 6.911], [2.174, 0.802, 6.701], [5.469, 7.296, 10.288], [5.979, 4.816, 6.416], [10.334, 9.829, 8.295], [5.356, 10.391, 7.585], [4.13, 4.898, 9.013], [1.809, 9.721, 6.672], [3.528, 5.687, 12.0], [4.473, 4.352, 11.854], [3.577, 0.885, 5.88], [9.307, 0.97, 10.281], [6.046, 4.55, 12.114], [9.791, 5.265, 17.916], [8.545, 7.534, 8.266], [8.024, 5.418, 20.666], [9.724, 9.256, 18.616], [2.772, 6.537, 20.963], [4.518, 6.63, 16.902], [0.844, 9.726, 16.781], [9.774, 1.285, 20.964], [2.717, 9.321, 18.54], [8.022, 7.944, 20.474], [7.507, 2.694, 14.092], [4.522, 3.953, 22.063], [4.514, 2.696, 20.48], [6.272, 7.909, 22.426], [2.772, 1.288, 20.964], [7.411, 7.636, 16.633], [6.274, 6.535, 20.958], [4.522, 9.202, 22.061], [2.775, 5.103, 22.492], [0.801, 1.866, 16.789], [4.443, 9.486, 16.668], [1.019, 7.943, 20.476], [8.267, 8.97, 15.257], [7.419, 4.526, 13.646], [4.528, 2.803, 18.382], [6.276, 5.101, 22.486], [1.02, 2.694, 20.482], [6.05, 9.442, 18.612], [5.967, 0.239, 16.862], [6.273, 1.286, 20.962], [9.773, 2.658, 22.434], [2.77, 7.91, 22.432], [6.272, 10.35, 22.489], [2.774, 10.352, 22.49], [4.522, 0.171, 20.67], [8.022, 2.693, 20.478], [8.327, 5.008, 17.288], [7.798, 8.461, 18.48], [7.933, 3.072, 18.342], [1.055, 2.976, 18.397], [4.396, 8.199, 18.327], [6.416, 5.337, 15.045], [8.577, 2.222, 16.746], [1.022, 9.199, 22.061], [8.023, 9.198, 22.059], [9.773, 10.348, 22.491], [6.043, 4.093, 17.956], [2.715, 6.761, 18.805], [6.344, 6.854, 18.845], [9.787, 0.423, 17.239], [9.303, 0.296, 14.958], [8.023, 0.169, 20.672], [2.735, 5.696, 16.933], [6.427, 5.867, 16.929], [9.772, 7.907, 22.429], [1.02, 8.255, 18.226], [2.896, 4.02, 18.077], [8.024, 3.952, 22.059], [6.346, 1.642, 18.719], [9.772, 5.101, 22.488], [4.542, 1.704, 16.739], [1.023, 3.95, 22.065], [2.712, 1.615, 18.798], [6.272, 2.661, 22.43], [7.95, 10.041, 17.104], [1.023, 0.167, 20.671], [1.025, 5.416, 20.672], [2.771, 2.66, 22.436], [9.775, 6.534, 20.959], [4.514, 7.946, 20.476], [9.829, 1.552, 18.906], [4.522, 5.42, 20.671], [7.844, 8.826, 13.293], [1.446, 4.447, 12.876], [3.849, 3.347, 12.991], [2.664, 0.359, 16.867], [1.476, 7.142, 16.533], [9.888, 6.693, 18.665], [7.746, 0.798, 13.337], [0.472, 6.253, 14.588], [9.783, 4.045, 18.995], [10.068, 2.573, 14.751], [0.569, 4.759, 17.03], [9.677, 7.744, 15.154]]}, "run_times": ["melt and quench of 2 cells with the learned potential PET-MAD, 64 runs (154 atoms): 2,004 to 4,438 s each on 4 vCPUs (AMD EPYC, Intel Xeon).", "r²SCAN relaxation, 128 runs (154 atoms): 98 to 738 s each on 16 vCPUs (AMD EPYC, Intel Xeon).", "HSE06 single point, 4 runs (154 atoms): 364 to 607 s each on 16 vCPUs (AMD EPYC)."]}